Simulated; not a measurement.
{"fragment": "cyclo[CCH2CH2CHCHCH2CH2CH]", "formula": "C8H11", "face": "IrSi(011)", "about": "Part of a network of reactions for the thermal atomic layer deposition of IrSi on itself. The slab was cut from the crystal at rev-vdW-DF2's lattice (a = 5.556, b = 3.295, c = 6.265 Å), and is 7.4 Å thick, with its lowest 50% of atoms held and Si outermost. In rev-vdW-DF2 it had the lowest surface energy, by only 1 to 3%, of 38 endings of 9 low-index faces that aren't polar, each in its smallest cell, at chemical potentials midway between those of the film's equilibria with its two neighbouring solids. In rev-vdW-DF2's tests of this slab with Cl, CO and an adatom, a finer k-mesh than the energies' moved an energy of adsorption by up to 0.03 eV (1.6%), and more held layers by 0.07 eV (4.1%), where the percentages are of those energies' mean size.", "method": "Plane-wave PAW DFT. rev-vdW-DF2 made the structures and vibrations, from starts that learned potentials proposed, and r²SCAN+rVV10, optB88-vdW and RPBE are single points on those structures. optB88-vdW is close kin to rev-vdW-DF2, so their agreement shows little, and RPBE has no dispersion, so it binds large fragments too weakly. A star marks what is adsorbed. Each fragment is alone in its cell on a clean face, where a film that grows is crowded and rough. Energies are electronic, with no zero-point energy unless they say so. The slab is Ir48Si48, with its lowest 48 atoms held, in a cell of 1.57 nm² by 25 Å, with a dipole correction. Its k-mesh is 2×2 shifted for structures and 2×2 shifted for energies, which are extrapolated from a Gaussian smearing of 0.2 eV. Each energy had a search for lower electronic states. rev-vdW-DF2's also tested for a magnet, and the other methods have spin only where it found one. Free molecules and solids were relaxed in rev-vdW-DF2 too, in cells and meshes of their own, and each method has one cutoff for them and the slab. Atoms count as bonded within 1.22 times the sum of their covalent radii plus 0.1 Å, and hollows of different stacking aren't told apart. Wavenumbers are with the slab held still, so by the reduced mass the stretch of a bond to one of its atoms is too low, by up to about half where that atom is much the lighter.", "search": "The learned potential PET-MAD relaxed 112 starts, which were made by docking it at random sites. It then tried 96 changes to the lowest. Another learned potential relaxed 144 more starts. DFT relaxed 4 of the proposed structures.", "known_errors": ["Against 9 binding energies of H, O and small molecules on Ru, Rh and Ir, derived from measurements, the mean absolute error was 0.33 eV (29% of the mean size) in rev-vdW-DF2, 0.49 (43%) in r²SCAN+rVV10, 0.33 (29%) in optB88-vdW and 0.29 (25%) in RPBE. In rev-vdW-DF2, all of them were too strong. RPBE's error is mostly that of NH₃ and two alkanes, which it binds too weakly or not at all. In rev-vdW-DF2, 7 differences between them of over 0.2 eV (0.61 on average) were 25% off, and 100% had the right sign. So rev-vdW-DF2 missed our pass mark (0.2 eV and 25%, with differences under 50% off and 85% right in sign). Trends between faces are barely tested. No measured case had a halogen, a precursor or a large ligand, or was on Mo or a compound.", "A random 75 early fragments were searched again, about three times as hard and from another seed. In rev-vdW-DF2 that found a state over 0.1 eV lower (3% of a mean formation energy) in 6 of them, by at most 0.8 eV. The larger ones among them had had about 50 to 65 starts on PET-MAD, where later ones have 112."], "first_starts_that_became_something_else_on_PET-MAD": {"[CH]1[CH2][CH2][CH]2[CH][CH2][CH2][C]12*": 6, "cyclo[CCH2CH2CHCCH2CH2CH]* + H*": 1, "cyclo[CCCH2CH2CHCHCH2CH2]* + H*": 1, "cyclo[CCH2CH2CCHCH2CH2CH]* + H*": 1}, "formation_energy_eV": {"reaction": "8 CH4(g) → cyclo[CCH2CH2CHCHCH2CH2CH]* + 10.5 H2(g)", "rev-vdW-DF2": 7.12, "r²SCAN+rVV10": 7.7, "optB88-vdW": 7.27, "RPBE": 9.98, "range": "2.86 eV, 36% of their mean size (0.58 eV without RPBE)", "signs": "agree"}, "in_rev-vdW-DF2": {"bonded": "C to 1 Ir (×2); C to 1 Si (×2)", "bonds_to_the_slab_Å": {"C1–Ir(s)": [1.94], "C2–Si(s)": [1.9], "C10–Ir(s)": [2.27], "C12–Si(s)": [1.89]}, "own_bonds_Å": {"C1–C2": 1.5, "C2–C4": 1.53, "C4–C7": 1.55, "C7–C10": 1.53, "C10–C12": 1.54, "C12–C14": 1.53, "C1–C17": 1.49, "C14–C17": 1.58}, "bader_charge_e": -1.18, "bader_charges_e": {"C1": -0.13, "C2": -0.61, "C4": 0.05, "C7": 0.03, "C10": -0.12, "C12": -0.62, "C14": 0.05, "C17": 0.02}, "work_function_eV": {"clean": 4.95, "with_it": 4.24}, "d_band_centre_of_the_bonded_atoms_when_clean_eV": -2.11, "largest_move_of_a_slab_atom_Å": 0.27, "poses_and_their_eV_above_it_on_the_structures_mesh": [["C to 1 Ir (×2); C to 1 Si (×2)", 0.0], ["C to 1 Ir and 1 Si; C to 1 Si", 0.06], ["C to 2 Ir; C to 1 Si (×2); C to 1 Ir", 0.12], ["C to 1 Si (×2); C to 1 Ir", 0.31]], "structure_Å": "C1 0.00 0.00 1.35; C2 -0.35 -1.38 1.83; H3 -1.43 -1.37 2.07; C4 0.47 -1.97 2.97; H5 0.46 -1.30 3.85; H6 -0.03 -2.90 3.30; C7 1.92 -2.34 2.56; H8 2.53 -2.38 3.48; H9 1.92 -3.37 2.15; C10 2.68 -1.45 1.58; H11 3.70 -1.86 1.50; C12 2.81 0.06 1.86; H13 3.85 0.29 2.15; C14 1.87 0.76 2.85; H15 2.31 1.74 3.08; H16 1.83 0.20 3.80; C17 0.40 1.03 2.35; H18 -0.28 0.99 3.22; H19 0.35 2.03 1.90; Ir(s) 0.19 0.21 -0.57; Si(s) -0.12 -2.18 0.12; Ir(s) 2.19 -1.84 -0.61; Si(s) 2.56 0.60 0.07"}, "run_times": ["a search for a fragment's poses with the learned potential PET-MAD (115 atoms): 843 s on 16 vCPUs (Intel Xeon).", "relaxations with a learned potential, and not DFT (115 atoms): 29 s on one shared H100.", "rev-vdW-DF2 relaxation of a slab, 5 runs (96 to 115 atoms): 55 to 290 s each on 16 vCPUs (AMD EPYC, Intel Xeon).", "rev-vdW-DF2 single point on a slab, with a search for lower electronic states, 4 runs (96 to 115 atoms): 29 to 462 s each on 16 vCPUs (AMD EPYC).", "r²SCAN+rVV10 single point on a slab, with a search for lower electronic states, 2 runs (96 to 115 atoms): 116 to 666 s each on 16 vCPUs (AMD EPYC, Intel Xeon).", "optB88-vdW single point on a slab, with a search for lower electronic states, 2 runs (96 to 115 atoms): 31 to 51 s each on 16 vCPUs (AMD EPYC).", "RPBE single point on a slab, with a search for lower electronic states, 2 runs (96 to 115 atoms): 21 to 41 s each on 16 vCPUs (AMD EPYC).", "rev-vdW-DF2 force constants of an adsorbate by finite differences in the DFT code, 4 runs (115 atoms): 722 to 2,449 s each on 16 vCPUs (AMD EPYC, Intel Xeon)."]}